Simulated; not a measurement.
{"formula": "InN", "space_group": "P6_3mc", "property": "the thermal expansion, the Grüneisen parameter, and the volume and bulk modulus when warm", "method": {"name": "quasi-harmonic phonons, starting from the crystal as relaxed in r²SCAN", "program": "The DFT code; the learned potential PET-OMAD; the learned potential PET-MAD; the learned potential PET-OMat", "settings": {"functional": "PBEsol", "axes": false}, "run_in": "PBEsol", "by_quantity": ["bulk modulus: PBEsol, Reuss's bound at 300 K, on the crystal relaxed again in that", "Grüneisen parameter: PBEsol, quasi-harmonic to first order, at 300 K, on the crystal relaxed again in that", "heat capacity: PBEsol, quasi-harmonic to first order, at constant pressure, with the electrons' part, if any, at 300 K, on the crystal relaxed again in that", "linear thermal expansion: PBEsol, quasi-harmonic to first order, at 300 K, on the crystal relaxed again in that; a mean over directions", "mean linear thermal expansion: PBEsol, quasi-harmonic to first order, on the crystal relaxed again in that; a mean over directions"], "in_general": "Phonons at a few wavevectors are calculated with the crystal pulled and pushed, after relaxing it in the chosen functional. Grüneisen's relation gives the expansion, at the volume of 0 K. Further anharmonicity and magnetic disorder are left out. For 50 simple crystals at 300 K, PBEsol and r²SCAN were typically 5–10% off measurement, and one time in ten a quarter off (Adachi, 2009; Corruccini and Gniewek, 1961; others). The DFT code gives the forces and stresses. Our own scripts take the compliance and the phonons by finite differences, and sum over the modes. Learned potentials, on structures that they relaxed, usually guide the choice of wavevectors and swelling.", "caveats": ["Learned potentials only chose its wavevectors and screened its stability.", "This first-order formula was chosen here over the full quasi-harmonic one because it matched measured expansions better, and this crystal may have been among those compared."]}, "structure": {"cell": {"a": 3.548, "c": 5.722}, "sites": [["In", "2b", "1/3", "2/3", 0], ["N", "2b", "1/3", "2/3", 0.3794]], "relaxed_in": "r²SCAN", "starting_structure": "a measured one from the Crystallography Open Database"}, "values": {"mean_linear_thermal_expansion_at_300_K_by_PBEsol_in_10⁻⁶/K": 4.0, "mean_linear_thermal_expansion_from_300_to_1000_K_by_PBEsol_in_10⁻⁶/K": 5.4, "mean_Grüneisen_parameter_at_300_K_by_PBEsol": 0.76, "thermal_pressure_coefficient_at_300_K_by_PBEsol_in_MPa/K": 1.6, "Reuss_bulk_modulus_at_300_K_by_PBEsol_in_GPa": "131.7 (and 135.7 at 0 K without vibrations)", "heat_capacity_at_constant_pressure_at_300_K_by_PBEsol_in_J/(K·mol_of_atoms)": 19.7, "volume_at_300_K_with_vibrations_by_PBEsol_in_Å³_per_atom": "15.59 (and 15.47 without them)", "mean_linear_thermal_expansion_at_300_K_in_the_full_quasi-harmonic_approximation_by_PBEsol_in_10⁻⁶/K": 4.1, "share_of_the_positive_part_of_the_expansion_at_300_K_that_modes_with_a_negative_Grüneisen_parameter_cancel_by_PBEsol_in_%": 14}, "notes_on_the_results": {"notes": ["Thermal expansion, quasi-harmonic to first order, in the DFT code with PBEsol, after relaxing the crystal again in that method, to 15.47 Å³ per atom. The phonons are frozen waves at 4 special wavevectors, in supercells of up to 16 atoms, with the crystal pulled and pushed by up to 0.8%. As a check, a set that samples the zone more coarsely (2 special wavevectors, in supercells of up to 16 atoms) gives a mean coefficient of 4.2 × 10⁻⁶/K and a mean Grüneisen parameter of 0.79. Both sets were chosen by the learned potentials PET-OMAD and PET-MAD, which give 4.4 and 3.8 × 10⁻⁶/K for the mean coefficient, on structures that the potentials relaxed and DFT didn't.", "At 300 K the mean linear coefficient is 4.0 × 10⁻⁶/K. The mean coefficient is 0.6 at 100 K, 2.6 at 200 K, 4.8 at 400 K, 5.2 at 500 K, 5.6 at 700 K, 5.8 at 1000 K and 5.9 at 1300 K, and averages 5.4 from 300 to 1000 K. The modes and the stiffness are kept as at 0 K, so a real crystal's coefficient usually rises further when hot.", "At 300 K the coefficient is the mean Grüneisen parameter, 0.76, times the heat capacity, 2.10 J/(K cm³), over three times the bulk modulus, 132.5 GPa by Reuss's bound, all at the volume that zero-point motion gives at 0 K. The first two multiply to the thermal pressure coefficient, by which the pressure rises at fixed volume: 1.60 MPa/K. The full quasi-harmonic approximation, which lets the crystal soften as it swells and here, as a simplification, takes each frequency as a straight line in the strain, gives 4.1 × 10⁻⁶/K, which is no surer.", "The lower half of the modes, at 133 cm⁻¹ on average and with 95% of their kinetic energy on In, have a Grüneisen parameter of 0.28, and add 0.9 × 10⁻⁶/K to the mean coefficient. For the upper half (517 cm⁻¹, 95% on N) those are 1.52 and 3.1. In the coarser set of wavevectors the parameters differ from these by up to 0.05, and the frequencies by up to 1%. Modes with a negative Grüneisen parameter cancel 14% of what the rest adds. In the coarser set that share is 12%.", "Zero-point motion changes the static crystal's volume by +0.61%, and warming to 300 K by a further +0.15%, which makes 15.59 Å³ per atom. That takes the bulk modulus from the static crystal's 135.7 GPa to 131.7. The heat capacity at 300 K is 19.7 J/(K·mol of atoms) at constant volume, and 19.7 at constant pressure.", "The calculated modes' frequencies follow, in cm⁻¹ at the volume of 0 K, with each one's Grüneisen parameter under an even pressure in brackets. At q = (0, 0, 1/4), which stands for 6.2% of the zone: 2 × 37 (−0.55), 2 × 80 (−0.73), 81 (1.29), 200 (1.11), 2 × 462 (1.62), 2 × 472 (1.66), 550 (1.33), 559 (1.35). At q = (1/4, 0, 1/4), which stands for 37.5% of the zone: 73 (−0.62), 73 (−0.58), 102 (−0.34), 134 (0.51), 155 (1.20), 194 (1.23), 467 (1.59), 476 (1.63), 492 (1.61), 517 (1.51), 553 (1.38), 573 (1.35). At q = (1/2, 0, 1/4), which stands for 18.8% of the zone: 89 (−0.80), 99 (−0.34), 115 (−0.30), 128 (0.29), 213 (1.02), 219 (1.26), 480 (1.58), 486 (1.63), 506 (1.59), 514 (1.49), 558 (1.43), 564 (1.39). At q = (1/4, 1/4, 1/4), which stands for 37.5% of the zone: 92 (−0.53), 118 (0.24), 129 (0.20), 142 (0.42), 195 (1.19), 205 (1.24), 476 (1.61), 504 (1.54), 518 (1.51), 529 (1.52), 549 (1.44), 562 (1.39). Here q is in the reciprocal axes of the conventional cell.", "In DFT the crystal is stable at the wavevectors that were calculated, near the volume that zero-point motion gives it, and hasn't been tested elsewhere. The electrons are smeared by 0.25 eV, which can hide an instability that comes from states near the Fermi level. The crystal is stable throughout the zone in the learned potentials PET-OMAD, PET-MAD and PET-OMat, on structures that the potentials relaxed and DFT didn't. Left out are defects, melting and other changes of phase, and any anharmonicity beyond the modes' shift with strain."]}, "run_times": {"this_calculation": ["PBEsol single point, 39 runs: from 3 s (4 atoms, 196 k-points) to 69 s (16 atoms, 120 k-points, 528 eV cutoff) on 4 vCPUs (Intel Xeon), summing to 23 min.", "PBEsol single point, 12 runs (16 atoms): from 7 s (144 k-points) to 24 s (140 k-points) on 16 vCPUs, summing to 2.4 min.", "PBEsol relaxation, 2 runs (4 atoms, 4 steps): 10 s (847 k-points) and 58 s (4,332 k-points) on 4 vCPUs (Intel Xeon).", "The learned potential PET-OMAD, relaxation, and quasi-harmonic phonons in supercells (4-atom unit cell): 37 s on 4 vCPUs (AMD EPYC).", "The learned potential PET-MAD, relaxation, and quasi-harmonic phonons in supercells (4-atom unit cell): 48 s on 4 vCPUs (AMD EPYC).", "The learned potential PET-OMat, relaxation, and quasi-harmonic phonons in supercells (4-atom unit cell): 37 s on 4 vCPUs (AMD EPYC).", "Together these used 2.4 vCPU-hours."]}}